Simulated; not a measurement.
{"formula": "Mg0.625Mn0.375Te", "space_group": "P6_3mc", "property": "random alloy", "of": {"alloy": "Mg1-xMnxTe", "x": 0.375}, "method": {"name": "r²SCAN+rVV10 on a special quasirandom cell of 64 atoms, at 0 K and without the entropy of mixing; the gap is HSE06's without spin–orbit coupling, from that cell's highest filled level to its lowest empty one", "program": "The DFT code, and icet 4.0 for the arrangement", "known_error": "We have no test on such alloys, and in our tests on seven alloys with a gap and no moments, whose interaction parameters were between 0 and 0.25 eV, those lay 0.03 eV from measured or fitted values on average, usually above."}, "notes": ["The cell's spins were started in the antiferromagnetic order that was found for MnTe. No other start was tried, so a lower state may exist, and a real alloy's spins may be disordered. The mixing energy is taken from each end member's own lowest state, which for MgTe has no moments.", "Without a U, r²SCAN's gap in a compound with moments on an open d shell can be several times too narrow, or missing.", "r²SCAN+rVV10 can choose the wrong magnetic order for an end member, or give one to a crystal that really has none.", "Spin–orbit coupling is left out, which may narrow the gap.", "The distances are means over each shared site's 4 nearest atoms.", "The formation energy is relative to hcp Mg, antiferromagnetic δ-Mn (lower in r²SCAN+rVV10 than its usual form) and trigonal Te."], "structure": {"cell": {"a": 4.515, "c": 7.379}, "sites": [[{"Mg": 0.625, "Mn": 0.375}, "2b", "1/3", "2/3", 0], ["Te", "2b", "1/3", "2/3", 0.3752]], "relaxed_in": "r²SCAN+rVV10", "starting_structure": "one between the relaxed MgTe and MnTe, both begun in the structure of MgTe, which is a measured one from the Crystallography Open Database"}, "values": {"band_gap_eV": null, "mixing_energy_meV_per_atom": 6.1, "interaction_parameter_eV_per_shared_site": 0.052, "formation_energy_eV_per_atom": -0.838, "net_spin_moment_μB_per_atom": 0.0, "mean_sizes_of_spin_moments_in_atomic_spheres_μB": {"Mn": 4.39}, "density_g_per_cm3": 4.17, "volume_Å3_per_atom": 32.56, "volume_above_vegards_law_percent": 0.3, "mean_nearest_neighbour_distances_Å": {"Mg–Te": 2.79, "Mn–Te": 2.73}}, "ground_state": {"method": "r²SCAN+rVV10", "program": "dft", "energy_above_hull_meV_per_atom": 18}, "notes_on_the_results": {"notes": ["Its gap in HSE06 has no value. By the plan of the DFT code, the quick way to the hybrid's levels needs more memory than this cell's run had here, and it wasn't tried with more. Another build or program may need far less.", "Among measured and predicted phases the hull is of MgTe (P6_3mc) and MnTe (P4/nmm), and lies 12 meV per atom below the end members in this structure, from which the mixing energy is taken.", "The search for the arrangement kept half of the Mn atoms on the sites of each direction of spin, as a random alloy has them on average.", "The structure is the supercell's average, in MgTe's symmetry, and the atoms lie up to 0.09 Å from its sites. A learned potential took the relaxation's first steps, and DFT finished it.", "The MnTe on the hull lies 12 meV per atom below its usual form, which is in space group P6_3/mmc (COD 1537607)."]}, "run_times": {"this_property": ["r²SCAN+rVV10 single point, 3 runs (4 atoms): from 4 s (75 k-points) to 5 s (320 k-points) on 4 vCPUs (Intel Xeon 6975P-C), summing to 14 s.", "r²SCAN+rVV10 single point (64 atoms, 3×3×3 k-mesh, spin-polarised): 2.6 min on 16 vCPUs (Intel Xeon).", "r²SCAN+rVV10 relaxation (4 atoms, 75 k-points, 4 steps): 7 s on 4 vCPUs (AMD EPYC 9R45).", "r²SCAN+rVV10 relaxation (64 atoms, 8 k-points, spin-polarised, 4 steps): 3.3 min on 16 vCPUs (Intel Xeon).", "r²SCAN+rVV10 single point with band energies, 2 runs (4 atoms, 75 k-points): 4 s (bands at 3 k-points) and 14 s (bands at 60 k-points) on 4 vCPUs (Intel Xeon).", "r²SCAN+rVV10 single point with band energies, 3 runs (64 atoms, 3×3×3 k-mesh, spin-polarised): from 8.8 min (bands at 15 k-points) to 31 min (bands at 72 k-points) on 16 vCPUs (Intel Xeon), summing to 60 min.", "r²SCAN+rVV10+SOC single point with band energies (4 atoms, 75 k-points, bands at 9 k-points): 8 s on 4 vCPUs (Intel Xeon 6975P-C).", "r²SCAN+rVV10+SOC single point with band energies (4 atoms, 75 k-points, with a search for the band edges over many further k-points): 5 s on 16 vCPUs (AMD EPYC).", "The learned potential PET-OMat, first guess at the structure, which DFT may not use (4 atoms): 8 s on 4 vCPUs (AMD EPYC).", "r²SCAN+rVV10 single point, 11 runs (spin-polarised): from 8 s (4 atoms, 100 k-points) to 36 s (8 atoms, 160 k-points) on 4 vCPUs (Intel Xeon), summing to 3.4 min.", "r²SCAN+rVV10 relaxation (4 atoms, 196 k-points, spin-polarised, 5 steps): 20 s on 4 vCPUs (Intel Xeon).", "r²SCAN+rVV10 relaxation (8 atoms, 54 k-points, spin-polarised, 5 steps): 6 s on 16 vCPUs (AMD EPYC).", "r²SCAN+rVV10 single point with band energies, 2 runs (8 atoms, 160 k-points, spin-polarised): 6 s (bands at 20 k-points) and 21 s (bands at 69 k-points) on 16 vCPUs.", "The learned potential PET-OMat, relaxations of the shaken end members, with the choice of their supercell (64 atoms): 32 s on 4 vCPUs (AMD EPYC).", "icet and the learned potential PET-OMat, search for a special quasirandom structure, and its relaxation to start DFT from, 2 runs (64 atoms): 35 to 71 s each on 4 vCPUs (AMD EPYC).", "The DFT code, check of an input that wasn't run, unfinished, 2 runs: 32 to 78 s each on 32 vCPUs (Intel Xeon).", "PBEsol+U single point (64 atoms, 1 k-point, spin-polarised): 2.0 min on 4 vCPUs (Intel Xeon).", "HSE06 single point (64 atoms, 4 k-points, spin-polarised): 1.7 h on 32 vCPUs (Intel Xeon).", "Together these used 74 vCPU-hours.", "Of these, the runs added for a random alloy's supercell (methods run: r²SCAN+rVV10, a learned potential, PBEsol+U, HSE06) used 74 vCPU-hours.", "A calculation may also rest on runs that weren't added for it.", "Its runs, timed or not, include those on its pure end members."]}}